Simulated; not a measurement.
{"formula": "LaNiIrAl5", "space_group": "Imm2", "property": "Bader charges", "method": {"name": "r²SCAN, with Bader's analysis of the density", "program": "our DFT code", "known_error": "In our tests on over 100 crystals, our DFT code's and VASP's mean charges of an element differed by 0.01 e in the median, and by about 0.3 e at most, in perchlorates, where our DFT code's match a calculation with all the electrons."}, "notes": ["Sites are numbered by element in the order of the structure's list, and are given only where an element's atoms differ by 0.05 e or more.", "A Bader charge is not an oxidation state: in a salt it's usually smaller, and in an alloy it also counts how the atoms share the space.", "Our own script averages the atoms' charges, and gives any maximum of the density on a bond between two like atoms of a non-metal or metalloid to those atoms.", "Electrons between the atoms, as in an electride, count as an atom's unless the density has a maximum there.", "The values leave out spin–orbit coupling."], "values": {"mean_charges_e": {"La": 1.5, "Ni": -3.53, "Ir": -4.65, "Al": 1.34}, "charges_of_unlike_sites_e": {"Al1": 1.46, "Al2": 1.23, "Al3": 1.38}, "mean_basin_volumes_Å3": {"La": 22.6, "Ni": 28.9, "Ir": 38.2, "Al": 10.6}}, "structure": {"cell": {"a": 4.062, "b": 7.143, "c": 9.821}, "sites": [["La", "2a", 0, 0, 0], ["Ni", "2b", 0, 0.5, 0.2428], ["Ir", "2b", 0, 0.5, 0.7705], ["Al", "2b", 0, 0.5, 0.0124], ["Al", "4d", 0, 0.1849, 0.6648], ["Al", "4d", 0, 0.1928, 0.3425]], "relaxed_in": "r²SCAN", "starting_structure": "a calculated one from the Open Quantum Materials Database"}, "ground_state": {"method": "r²SCAN", "program": "our DFT code", "energy_above_hull_meV_per_atom": 36, "magnetic_order": "none"}, "run_times": {"this_property": ["Our DFT code, r²SCAN single point with Bader charges (8 atoms, 640 k-points): 37 s on 4 vCPUs (AMD EPYC)."]}}